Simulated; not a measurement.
{"formula": "CuCrHfS4", "space_group": "P2", "property": "refractive index and optical absorption", "method": {"name": "r²SCAN by independent particles, moved to HSE06's gap, without excitons, local fields, phonons or spin–orbit coupling", "program": "dft", "known_error": "We have no test on magnets, and in our tests on 54 other crystals with direct gaps over 1.2 eV, it missed the refractive index measured below the gap by 3% on average."}, "notes": ["In a magnet one shift for all transitions is crude, and those within an ion's own shell, which colour many such crystals, are missing.", "HSE06 can open a false gap in a magnetic chalcogenide, pnictide or intermetallic compound of V, Cr, Fe, Co or Ni that is really a metal, or make a real gap far too wide: in one of our tests three times the measured one.", "The onsets share the error of HSE06's gap. In our tests on 44 magnetic insulators of 3d metals, HSE06 missed the measured gap, mostly an edge of absorption, by 0.7 eV on average, and was usually too wide.", "The remaining notes are on the crystal's structure and ground state.", "r²SCAN can choose the wrong magnetic order, or give one to a crystal that really has none."], "caution": "Some of these results are doubtful; see the notes after them.", "values": {"refractive_index_at_long_wavelengths": 3.1, "electronic_permittivity": 9.59, "refractive_index_at_589_nm": 4.15, "refractive_index_at_589_nm_by_polarisation": {"at 47° from a": 3.81, "along b": 3.95, "at 40° from c": 4.67}, "birefringence_at_long_wavelengths": 0.184, "birefringence_at_589_nm": 0.855, "abbe_number": null, "onset_of_direct_absorption_at_1_per_μm_eV": 1.8, "onset_above_band_gap_eV": 0.22, "onset_of_direct_absorption_at_10_per_μm_eV": 2.12, "direct_absorption_at_589_nm_per_μm": 8.5, "efficiency_of_an_ideal_solar_cell_0.5_μm_thick_by_direct_absorption_percent": 23.0}, "structure": {"cell": {"a": 5.972, "b": 7.187, "c": 6.088, "beta": 97.27}, "sites": [["Cu", "1a", 0, 0, 0], ["Cu", "1a", 0, 0.4552, 0], ["Cr", "1c", 0.5, 0.0708, 0], ["Cr", "1d", 0.5, 0.3263, 0.5], ["Hf", "1c", 0.5, 0.5593, 0], ["Hf", "1d", 0.5, 0.8334, 0.5], ["S", "2e", 0.2572, 0.5654, 0.311], ["S", "2e", 0.2571, 0.828, 0.8135], ["S", "2e", 0.264, 0.3089, 0.7999], ["S", "2e", 0.2699, 0.0829, 0.2981]], "relaxed_in": "r²SCAN", "starting_structure": "a calculated one from the Alexandria database"}, "ground_state": {"method": "r²SCAN", "program": "dft", "energy_above_hull_meV_per_atom": 81, "magnetic_order": "antiferromagnetic"}, "notes_on_the_results": {"notes": ["Every transition is moved up by 0.67 eV, which makes the least direct gap 1.77 eV, as in HSE06. The band gap in HSE06 is 1.58 eV, and without phonons nothing is absorbed between the two.", "The transition across r²SCAN's least direct gap is weak: its Kane energy 2|p|²/m is 0.17 eV, as a mean over polarisations. The first transition at that point whose mean Kane energy is 1 eV or more lies 1.55 eV higher.", "Some polarisation reaches 1 per μm at 1.77 eV, and at 1.87 eV all of them do, a spread of 0.10 eV. The first polarisation lies at 18° from c and the last along b, 90° apart.", "Up to 9 eV, the mean ε₂, smoothed by 0.1 eV, has peaks of 9.8 at 2.8 eV and 7.5 at 6.1 eV.", "Light of 589 nm lies above the direct gap, so the index there is the real part of a complex one, which we haven't tested and which can change fast with the wavelength. The mean index rises by 0.0046 from 656 to 486 nm, for an Abbe number of 687.1, which doesn't count, since the crystal absorbs at or near those wavelengths.", "Sunlight (AM1.5G) offers 26.3 mA/cm² above the band gap of 1.58 eV, of which a film 500 nm thick on a mirror, with no reflection at its front, absorbs 19.6 by direct transitions. With only the radiative loss of a perfect absorber with that gap, a film's efficiency would be 23.0%.", "The remaining notes are on the crystal's structure and ground state.", "The crystal lies 81 meV per atom above another structure of this formula, one from the Materials Project in space group Imma.", "Without a U, the gap in r²SCAN of a compound with moments on an open d shell can be several times too narrow."]}, "run_times": {"this_property": ["HSE06 single point with band energies (28 atoms, 16 k-points, bands at 9 k-points, spin-polarised): 63 s on 32 vCPUs (AMD EPYC).", "r²SCAN single point with independent-particle optics (28 atoms, 80 k-points, 40-point k-mesh for the optics, 308 bands, k·p interpolation between the k-points, spin-polarised): 3.8 min on 16 vCPUs (Intel Xeon).", "r²SCAN single point with independent-particle optics (28 atoms, 80 k-points, 1 k-point for the optics, 79 empty bands, spin-polarised): 2.1 min on 16 vCPUs (Intel Xeon).", "Together these used 2.1 vCPU-hours."]}}